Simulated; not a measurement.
{"formula": "Bi3In5S12", "space_group": "C2/m", "property": "large polarons", "method": {"name": "r²SCAN, by Fröhlich's model and Feynman's solution of it, from the band masses, the Born charges and the vibrations at Γ", "program": "dft", "known_error": "In our tests on six simple semiconductors and halides, the electrons' coupling lay within 20% of the value that follows from measurements in five (listed by Devreese, arXiv:cond-mat/0004497) and was half of it in CuCl (whose measured phonon we took from memory), and holes, edges of d or f bands and compounds of Pb, Bi or Po weren't tested."}, "notes": ["Spin–orbit coupling is left out. Where an edge is made of the levels of Bi or In, other than s levels, it can change that carrier's mass severalfold, and the other values change with the mass.", "Masses are in electron masses, at the polar phonons' energy from each band edge, and α is the Fröhlich coupling. The model leaves out short-range forces, which can trap a carrier whatever its α.", "Here k is in the reciprocal vectors of the cell that is given.", "The remaining notes are on the crystal's structure and ground state.", "With spin–orbit coupling a gap in r²SCAN is usually too narrow, so it needn't be nearer the real one than the gap without."], "caution": "The crystal's structure or ground state is in some doubt; see the notes after the results.", "values": {"electron_frohlich_coupling": 2.16, "electron_polaron_binding_meV": 55, "electron_polaron_mass_m_e": 1.3, "hole_frohlich_coupling": 2.37, "hole_polaron_binding_meV": 60, "hole_polaron_mass_m_e": 2.4, "mean_longitudinal_polar_phonon_meV": 25}, "structure": {"cell": {"a": 33.423, "b": 3.892, "c": 14.464, "beta": 90.36}, "sites": [["Bi", "4i", 0.1344, 0, 0.4855], ["Bi", "4i", 0.3228, 0, 0.7699], ["Bi", "4i", 0.447, 0, 0.2902], ["In", "2a", 0, 0, 0], ["In", "2c", 0, 0, 0.5], ["In", "4i", 0.0698, 0, 0.22], ["In", "4i", 0.2179, 0, 0.9161], ["In", "4i", 0.3264, 0, 0.2799], ["In", "4i", 0.4022, 0, 0.0059], ["S", "4i", 0.0057, 0, 0.3187], ["S", "4i", 0.0621, 0, 0.9013], ["S", "4i", 0.1144, 0, 0.6816], ["S", "4i", 0.1251, 0, 0.1028], ["S", "4i", 0.193, 0, 0.3482], ["S", "4i", 0.2217, 0, 0.7372], ["S", "4i", 0.2277, 0, 0.0902], ["S", "4i", 0.3185, 0, 0.4591], ["S", "4i", 0.3376, 0, 0.1016], ["S", "4i", 0.397, 0, 0.6897], ["S", "4i", 0.4472, 0, 0.4729], ["S", "4i", 0.4661, 0, 0.8947]], "relaxed_in": "r²SCAN", "starting_structure": "a calculated one from the Materials Project"}, "ground_state": {"method": "r²SCAN", "program": "dft", "energy_above_hull_meV_per_atom": 10, "magnetic_order": "none"}, "notes_on_the_results": {"notes": ["ε∞ is 8.85 and ε₀ is 43.1, and 1/ε∞ − 1/ε₀, as a mean over directions, is 0.0889. The longitudinal polar modes that screen most lie between 8 and 40 meV. One mean stands for them only roughly.", "Electrons, at the zone-boundary point k = (0, 0, 0.5): the conductivity mass is 0.71, and α uses ⟨√m⟩² = 0.98. Summed over the polar modes, α is 2.16, and with a mean phonon of 25 meV the length √(ħ/2mω) is 12.6 Å. The polaron is bound by 54.7 meV, and its mass is 1.3. With the band's anisotropy, the coupling adds to the polaron's mass, to first order, as α = 2.97 would in a round band. By direction and band, the masses run from about 0.37 to 8.0 or more, so one mass stands for them only roughly. Another valley at a point near k = (1, 0.48, 0), 0.09 eV further from the gap, is left out.", "Holes, at a point near k = (0.95, 0.11, 0.01): the conductivity mass is 1.4, and α uses ⟨√m⟩² = 1.2. Summed over the polar modes, α is 2.37, and with a mean phonon of 24 meV the length √(ħ/2mω) is 11.5 Å. The polaron is bound by 59.9 meV, and its mass is 2.4. By direction and band, the masses run from about 0.71 to 2.6 or more, so one mass stands for them only roughly.", "Each band within 0.12 eV of an edge is calculated out to 0.4 Å⁻¹ from it, and interpolated smoothly between the calculated directions. The conductivity mass is from the carriers' mean squared speed in those bands, by Boltzmann's weights. Their kT is set to two fifths of the phonons' energy, so that a parabolic band's current would be carried at that energy.", "For the coupling and the range of masses, a band is taken as a parabola in each direction, which understates α and the polaron's mass where it flattens further out. Where it doesn't reach the phonons' energy, the parabola is fitted where it comes nearest to that, and is rough. In the coupling, a split-off band counts by its Boltzmann factor at 300 K, or is left out if it's over 0.04 eV away and flat in some direction. A polaron's mass is the conductivity mass times the factor that Feynman's whole solution gives for the ellipsoid that best fits its band.", "The remaining notes are on the crystal's structure and ground state.", "The ground state's band edges weren't searched for again with spin–orbit coupling, so its gap with that may be too wide.", "Spin–orbit coupling narrows the gap in r²SCAN little, if at all. In our tests on such compounds of Pb, Bi or Po, that gap was typically 20 to 30% narrower than HSE06's, which may itself be too wide."]}, "run_times": {"this_property": ["r²SCAN DFPT Γ-point phonons, permittivity and Born charges with their ground state (40 atoms, 40 k-points, further k-points of its own for the field's response): 10 min on 16 vCPUs (AMD EPYC).", "r²SCAN DFPT Γ-point phonons with their ground state (40 atoms, 96 k-points): 39 min on 16 vCPUs (AMD EPYC).", "r²SCAN single point with band energies, 6 runs (40 atoms, 20 k-points): from 15 s (bands at 1 k-point) to 2.6 min (bands at 393 k-points) on 16 vCPUs (AMD EPYC), summing to 5.5 min.", "r²SCAN single point with band energies (40 atoms, 20 k-points, bands at 169 k-points): 1.9 min on 16 vCPUs (Intel Xeon).", "Together these used 15 vCPU-hours."]}}